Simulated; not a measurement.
{"formula": "Mg3BeAl8O16", "space_group": "P6_3mc", "property": "spin–orbit splittings at the band edges", "method": {"name": "r²SCAN with spin–orbit coupling", "program": "dft", "known_error": "In our tests on 11 semiconductors with no atom heavier than tellurium, r²SCAN's split-off energies were typically 5% under the measured ones (in Carrier and Wei, arXiv:cond-mat/0403409), while its gaps are usually too narrow, and its spin splittings have had only one test against measurement (Sakano et al., arXiv:1205.3005)."}, "notes": ["The bands, and so the gap, were made self-consistent with spin–orbit coupling, with no atom moved.", "The remaining notes are on the crystal's structure and ground state.", "The gap in r²SCAN is typically 20 to 30% too narrow, by our tests."], "caution": "The crystal's structure or ground state is in some doubt; see the notes after the results.", "structure": {"cell": {"a": 5.68, "c": 18.323}, "sites": [["Mg", "2a", 0, 0, 0], ["Mg", "2a", 0, 0, 0.2008], ["Mg", "2b", "1/3", "2/3", 0.2665], ["Be", "2b", "1/3", "2/3", 0.0038], ["Al", "2b", "1/3", "2/3", 0.4506], ["Al", "2b", "1/3", "2/3", 0.733], ["Al", "6c", 0.1669, 0.8331, 0.8609], ["Al", "6c", 0.4984, 0.5016, 0.1066], ["O", "2a", 0, 0, 0.3088], ["O", "2b", "1/3", "2/3", 0.1615], ["O", "2b", "1/3", "2/3", 0.5483], ["O", "2b", "1/3", "2/3", 0.9165], ["O", "6c", 0.1618, 0.8382, 0.4175], ["O", "6c", 0.1853, 0.8147, 0.0476], ["O", "6c", 0.1857, 0.8143, 0.6657], ["O", "6c", 0.4807, 0.5193, 0.8003]], "relaxed_in": "r²SCAN", "starting_structure": "a measured one from the Crystallography Open Database"}, "values": {"r²SCAN_gap_without_the_coupling_eV": 6.28, "r²SCAN_gap_with_the_coupling_eV": 6.27, "valence_top_at": "Γ", "conduction_bottom_at": "Γ", "valence_spin_splitting_meV": 0, "valence_spin_splitting_coefficient_α_eV_Å": "under 0.05", "conduction_spin_splitting_meV": 0, "conduction_spin_splitting_coefficient_α_eV_Å": "under 0.05"}, "ground_state": {"method": "r²SCAN", "program": "dft", "energy_above_hull_meV_per_atom": 0, "magnetic_order": "none"}, "notes_on_the_results": {"notes": ["Without the coupling, neither edge is a threefold level that lies clear of the other bands, so no split-off energy is given.", "Spins at the valence edge: the band's two branches lie within 1 meV of each other. Near Γ they have no splitting that is linear in k, or one with a coefficient under 0.05 eV Å.", "Spins at the conduction edge: the band's two branches lie within 1 meV of each other. Near Γ they have no splitting that is linear in k, or one with a coefficient under 0.05 eV Å.", "The remaining notes are on the crystal's structure and ground state.", "Learned potentials relaxed some other structures of this formula and put them higher, and DFT didn't calculate them, so one may still be lower."]}, "run_times": {"this_property": ["r²SCAN+SOC single point with band energies (56 atoms, 32 k-points, with a search for the band edges over many further k-points): 1.9 min on 16 vCPUs (AMD EPYC)."]}}